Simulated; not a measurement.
{"formula": "ScZr12Al3", "space_group": "P4/mmm", "property": "electric field gradients and quadrupole couplings", "method": {"name": "r²SCAN", "program": "dft", "known_error": "In our tests on 74 crystals, 83 quadrupole couplings of various elements lay typically 10% from the measured ones, and within 25% four times in five, though small ones can be far off."}, "notes": ["The gradients are for atoms at rest. Vzz is the tensor's principal value of largest size. A coupling is the size of eQVzz/h, for the isotope's tabulated quadrupole moment Q (Stone, IAEA, INDC(NDS)-0833, 2021). A site's number counts its element's sites in the structure's order."], "caution": "Some of these results are doubtful; see the notes after them.", "structure": {"cell": {"a": 4.42, "c": 17.715}, "sites": [["Sc", "1a", 0, 0, 0], ["Zr", "1c", 0.5, 0.5, 0], ["Zr", "1d", 0.5, 0.5, 0.5], ["Zr", "2h", 0.5, 0.5, 0.2562], ["Zr", "4i", 0, 0.5, 0.1319], ["Zr", "4i", 0, 0.5, 0.3776], ["Al", "1b", 0, 0, 0.5], ["Al", "2g", 0, 0, 0.2541]], "relaxed_in": "r²SCAN", "starting_structure": "a calculated one from the Alexandria database"}, "values": {"sites": {"Sc": {"Vzz_1e21_V_per_m2": -0.92, "asymmetry": 0.0, "isotope": "45Sc", "quadrupole_coupling_size_MHz": 4.91, "highest_NQR_line_MHz": 1.05}, "Zr1": {"Vzz_1e21_V_per_m2": null}, "Zr2": {"Vzz_1e21_V_per_m2": -0.64, "asymmetry": 0.0, "isotope": "91Zr", "quadrupole_coupling_size_MHz": 2.73, "highest_NQR_line_MHz": 0.818}, "Zr3": {"Vzz_1e21_V_per_m2": 1.13, "asymmetry": 0.0, "isotope": "91Zr", "quadrupole_coupling_size_MHz": 4.82, "highest_NQR_line_MHz": 1.45}, "Zr4": {"Vzz_1e21_V_per_m2": 1.28, "asymmetry": 0.82, "isotope": "91Zr", "quadrupole_coupling_size_MHz": 5.46, "highest_NQR_line_MHz": 1.49}, "Zr5": {"Vzz_1e21_V_per_m2": null}, "Al1": {"Vzz_1e21_V_per_m2": -0.08, "asymmetry": 0.0, "Vzz_axis": "along c", "isotope": "27Al", "quadrupole_coupling_size_MHz": 0.284, "highest_NQR_line_MHz": 0.085}, "Al2": {"Vzz_1e21_V_per_m2": 0.22, "asymmetry": 0.0, "Vzz_axis": "along c", "isotope": "27Al", "quadrupole_coupling_size_MHz": 0.78, "highest_NQR_line_MHz": 0.234}}}, "ground_state": {"method": "r²SCAN", "program": "dft", "energy_above_hull_meV_per_atom": 31, "magnetic_order": "none"}, "notes_on_the_results": {"notes": ["In 10²¹ V/m², Vzz comes out as −0.41 (asymmetry 0.00) at Zr1 and +0.14 (asymmetry 0.27) at Zr5. That isn't given as a value, since it changes much with the k-points.", "By Löwdin's projections, Al1's p orbital along the axis of Vzz holds 0.87 electrons, and the two across it 0.86 each on average; Al2's p orbital along the axis of Vzz holds 0.86 electrons, and the two across it 0.88 each on average. These counts move charge from anions to cations, so they compare only between sites with like neighbours, and to about 0.03 electron. In our tests an imbalance of under 0.2 electron followed the gradient poorly.", "At Sc, Zr2, Zr3 and Zr4, a coarser mesh of k-points may change the gradient by up to a quarter, or by 0.04 × 10²¹ V/m² where it is small.", "Where the asymmetry is near 1, Vzz's sign and axis say little."]}, "run_times": {"this_property": ["r²SCAN single point with electric field gradients (16 atoms, 600 k-points): 15 s on 16 vCPUs (AMD EPYC).", "r²SCAN single point with electric field gradients (16 atoms, 256 k-points): 27 s on 4 vCPUs (AMD EPYC).", "r²SCAN single point (16 atoms, 676 k-points): 24 s on 16 vCPUs (AMD EPYC).", "Together these used 12 vCPU-minutes."]}}